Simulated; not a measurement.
{"formula": "Cs4P2Se6·4H2O", "space_group": "Pnnm", "property": "relaxed structure and formation energy", "method": {"name": "r²SCAN", "program": "dft", "known_error": "On compounds other than oxides and halides in our tests, it missed measured formation enthalpies by 0.06 eV per atom and volumes by 1.6% on average. Its competing phases and elements may have used any of our builds. Put on one zero, their energies agreed within 0.13 meV per atom in nine of ten, but about one magnetic run in fifty ended in another state."}, "notes": ["The hull is built from a list of measured and predicted phases of these elements, in the same method. Most of those were relaxed by a learned potential and then loosely by DFT, which in a few left the potential's cell as it was.", "The formation energy leaves out zero-point energy, which matters with so much hydrogen.", "A label such as Cs1 counts that element's sites, in the structure's order.", "Our list of phases has no other structure of this formula, so none was compared.", "The gap in r²SCAN is typically 20 to 30% too narrow, by our tests."], "structure": {"cell": {"a": 10.111, "b": 12.689, "c": 7.892}, "sites": [["Cs", "2a", 0, 0, 0], ["Cs", "2b", 0, 0, 0.5], ["Cs", "4g", 0.1137, 0.3271, 0], ["H", "8h", 0.083, 0.7527, 0.3], ["H", "8h", 0.1716, 0.8206, 0.1855], ["P", "4g", 0.3871, 0.9913, 0], ["O", "8h", 0.0909, 0.8238, 0.2544], ["Se", "4g", 0.3549, 0.8198, 0], ["Se", "8h", 0.1851, 0.5675, 0.2699]], "relaxed_in": "r²SCAN", "before_relaxation": {"source": "a calculated one from the Materials Project", "space_group": "Pnnm", "cell": {"a": 10.213, "b": 13.017, "c": 8.034}, "sites": [["Cs", "2a", 0, 0, 0], ["Cs", "2b", 0, 0, 0.5], ["Cs", "4g", 0.1052, 0.3401, 0], ["H", "8h", 0.0514, 0.7611, 0.319], ["H", "8h", 0.1584, 0.8072, 0.2003], ["P", "4g", 0.3865, 0.9911, 0], ["O", "8h", 0.0759, 0.8243, 0.2581], ["Se", "4g", 0.351, 0.8213, 0], ["Se", "8h", 0.1872, 0.5666, 0.2738]]}}, "values": {"formation_energy_eV_per_atom": -1.031, "energy_above_hull_meV_per_atom": 0, "cohesive_energy_eV_per_atom": 3.31, "band_gap_eV": 2.11, "gap_is_direct": false, "least_direct_gap_eV": 2.13, "density_g_per_cm3": 3.74, "volume_Å3_per_atom": 21.09, "magnetic_order": "none", "dimensions_of_bonding": 3, "is_polar": false, "nearest_neighbours_Å": {"H–O": 0.97, "P–Se": 2.18, "Cs–O": 3.1}, "neighbours": {"Cs1": "4 O at 3.14 Å and 4 Se at 3.76 Å [distorted CsO₄Se₄ cube; 2 more Se at 4.25 Å]", "Cs2": "4 O at 3.10 Å and 4 Se at 3.92 Å [2 more Se at 4.32 Å]", "Cs3": "4 O (2 at 3.46 and 2 at 3.56 Å) and 8 Se at 3.79 to 4.28 Å [1 more Se at 5.09 Å]", "H1": "1 O at 0.97 Å, facing 1 Se at 2.58 Å (O–H···Se 141°)", "H2": "1 O at 0.98 Å, facing 1 Se at 2.36 Å (O–H···Se 175°)", "P": "3 Se (2 at 2.18 and 1 at 2.20 Å) and 1 P at 2.29 Å", "O": "2 H at 0.97 and 0.98 Å (104° apart) and 4 Cs at 3.10 to 3.56 Å", "Se1": "1 P at 2.20 Å and 2 Cs at 3.96 Å", "Se2": "1 P at 2.18 Å and 5 Cs at 3.76 to 4.28 Å"}, "shortest_distances_of_other_pairs_Å": {"Cs–P": 3.92, "Cs–Cs": 3.95}, "lowest_mixture_of_other_formulas": [{"formula": "H2O", "space_group": "Cmc2_1", "share_of_atoms": 0.5, "formation_energy_eV_per_atom": -1.045, "structure_is_from": "the Materials Project"}, {"formula": "Cs4P2Se6", "space_group": "P2_1/c", "share_of_atoms": 0.5, "formation_energy_eV_per_atom": -1.017, "structure_is_from": "OQMD"}], "energy_above_that_mixture_meV_per_atom": 0}, "notes_on_the_results": {"notes": ["DFT reaches this structure both by itself and after a learned potential has taken the relaxation's first steps. No distortion of lower symmetry was looked for, except any that an order of spins or orbitals brings, so the crystal may be unstable against one.", "The formation energy is relative to bcc Cs, H₂ molecules, black P (measured enthalpies usually start from red P or else from white P, which lies higher), O₂ molecules and trigonal Se.", "The relaxed crystal is itself among the listed phases, one from the Materials Project, and the Materials Project or the COD lists a sample in its space group.", "No moments survive from a start with parallel spins.", "The band gap is indirect, from Γ to a point near k = (0.27, 0, 0). At their nearest, the two edges' k-points lie 0.17 Å⁻¹ apart. The least direct gap lies at a point near k = (0.13, 0, 0). Here k is in the reciprocal axes of the conventional cell."]}, "run_times": {"relaxation_and_ground_state": ["The learned potential PET-MAD, first guess at the structure, which DFT may not use (48 atoms): 15 s on 4 vCPUs (Intel Xeon).", "r²SCAN single point, 3 runs (48 atoms): from 18 s to 25 s (both of those: 12 k-points, spin-polarised) on 16 vCPUs (AMD EPYC), summing to 66 s.", "r²SCAN relaxation, 2 runs (48 atoms): 19 s (8 k-points, 9 steps) and 22 s (12 k-points, 7 steps) on 16 vCPUs (AMD EPYC).", "r²SCAN single point with band energies, 4 runs (48 atoms, 12 k-points): from 20 s (bands at 7 k-points) to 25 s (bands at 28 k-points) on 16 vCPUs (AMD EPYC), summing to 92 s.", "Together these used 54 vCPU-minutes."]}}